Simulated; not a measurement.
{"formula": "CeCoGa", "space_group": "C2/m", "property": "surface energy and work function", "of": {"face": "(1 0 0)", "termination": "Ga, with Ce at 0.47 Å beneath it as cut"}, "method": {"name": "r²SCAN on a slab", "program": "dft", "known_error": "In our r²SCAN tests, work functions were 0.2 eV too low on average and up to 0.7 (37 faces of 16 crystals), and five elements' mean surface energies within 21% of measurement; compounds' are untested."}, "notes": ["The slab has no spin, so any moment that Ce or Co would take up at the face is left out.", "The surface stress is rough: in our test on one face of a metal, it went from 0.8 to 1.9 N/m with the mesh and the thickness.", "The slab is bare and stoichiometric. A learned potential (PET-OMat) chose its cut and starting positions, from which r²SCAN relaxed it. A reconstruction may have been missed, and no other thickness was tried.", "The remaining notes are on the crystal's structure and ground state.", "r²SCAN leaves the 4f electron of trivalent Ce at the Fermi level, which can make an insulator a metal. A partly filled 4f shell has several states in r²SCAN, and a calculation can end in one that is up to 0.1 eV per atom above the lowest."], "caution": "The crystal's structure or ground state is in some doubt; see the notes after the results.", "values": {"surface_energy_J_per_m2": 1.02, "work_function_eV": 3.29, "tensile_surface_stress_averaged_over_directions_N_per_m": 2.1, "outer_atoms_move_out_from_slab_middle_A": {"Ga": -0.15}}, "structure": {"cell": {"a": 11.196, "b": 4.409, "c": 4.667, "beta": 109.19}, "sites": [["Ce", "4i", 0.1292, 0, 0.3504], ["Co", "4i", 0.1878, 0, 0.8287], ["Ga", "4i", 0.4154, 0, 0.1673]], "relaxed_in": "r²SCAN", "starting_structure": "a calculated one from the Materials Project", "slab": {"atoms": 18, "thickness_A": 15.9, "surface_cell": {"a": 4.41, "b": 4.67, "gamma": 90.0}}}, "ground_state": {"method": "r²SCAN", "program": "dft", "energy_above_hull_meV_per_atom": 0, "magnetic_order": "none"}, "notes_on_the_results": {"notes": ["Relaxing forms new Ce–Co bonds of 2.06 Å in place of severed ones.", "The cut breaks 19.4 Ce–Ga (3.16 Å), 9.7 Ce–Ce (3.58 to 3.60 Å), 9.7 Ce–Co (3.37 Å) and 9.7 Ga–Ga (2.82 to 3.06 Å) bonds per nm², for the two new faces together.", "The remaining notes are on the crystal's structure and ground state.", "Learned potentials relaxed some other structures of this formula and put them higher, and DFT didn't calculate them, so one may still be lower."]}, "run_times": {"this_property": ["The learned potential PET-OMat, first guess at the structure, which DFT may not use (6 atoms): 8 s on 4 vCPUs (AMD EPYC).", "The learned potential PET-OMat, screening and relaxations of candidate slabs, 3 runs (at most 112 atoms): from 43 s (1 face) to 2.4 min (12 faces) on 16 vCPUs (AMD EPYC), summing to 4.1 min.", "r²SCAN relaxation in a fixed cell, 3 runs (cell with vacuum): from 43 s (18 atoms, 72 k-points, 8 steps) to 1.8 min (24 atoms, 81 k-points, 8 steps) on 16 vCPUs (AMD EPYC), summing to 3.5 min.", "r²SCAN single point, 6 runs: from 16 s (6 atoms, 2,028 k-points) to 79 s (24 atoms, 169 k-points, cell with vacuum) on 16 vCPUs (AMD EPYC), summing to 4.3 min.", "Together these used 3.2 vCPU-hours.", "These runs were for 3 cuts of its faces together."]}}